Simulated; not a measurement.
{"formula": "Y4MgAg2Zn", "space_group": "R-3m", "property": "plasma frequency and Fermi velocity", "method": {"name": "r²SCAN", "program": "The DFT code and BoltzTraP2 26.3.1", "known_error": "In our tests on 28 metals, its plasma frequencies missed the measured ones by 13% in the median and were mostly too high, most of all in the magnets Fe and FeSn, at 1.7 and 2.6 times the measured."}, "notes": ["BoltzTraP2 interpolated the bands from 826 irreducible k-points. The sums over the Fermi surface are at 300 K, without spin–orbit coupling. The plasma frequency is Drude's, unscreened. All electrons are taken to have one mean free path λ, which isn't calculated. Correlations that make electrons heavier are left out."], "values": {"plasma_frequency_eV": 3.78, "rms_fermi_velocity_1e5_m_per_s": 4.02, "resistivity_times_mean_free_path_1e-16_ohm_m2": 14.6, "lowest_plasma_frequency_eV": 3.73, "highest_plasma_frequency_eV": 3.89, "resistivity_times_mean_free_path_along_best_axis_1e-16_ohm_m2": 14.3, "resistivity_times_mean_free_path_along_worst_axis_1e-16_ohm_m2": 14.8}, "structure": {"cell": {"a": 5.173, "c": 25.323}, "sites": [["Y", "6c", 0, 0, 0.1307], ["Y", "6c", 0, 0, 0.3812], ["Mg", "3a", 0, 0, 0], ["Ag", "6c", 0, 0, 0.2574], ["Zn", "3b", 0, 0, 0.5]], "relaxed_in": "r²SCAN", "starting_structure": "a calculated one from the Alexandria database"}, "ground_state": {"method": "r²SCAN", "program": "dft", "energy_above_hull_meV_per_atom": 25, "magnetic_order": "none"}, "notes_on_the_results": {"notes": ["The plasma frequency is 3.73 eV in the ab plane and 3.89 along c, with a root mean square of 3.78. On their own k-mesh, these sums have 0.83 states per eV and atom at the Fermi level.", "The resistivity times λ is 14.8 × 10⁻¹⁶ Ω m² in the ab plane and 14.3 along c, with a harmonic mean of 14.6."]}, "run_times": {"this_property": ["r²SCAN single point with band energies (8 atoms, 256 k-points, bands at 48 k-points): 14 s on 4 vCPUs (AMD EPYC).", "r²SCAN single point with band energies, 6 runs (8 atoms, 256 k-points): from 9 s (bands at 320 k-points) to 17 s (bands at 826 k-points) on 16 vCPUs (AMD EPYC), summing to 69 s.", "BoltzTraP2, band interpolation and Boltzmann transport, 4 runs (8 atoms, 7 bands): from 3 s (48 irreducible k-points) to 6 s (826 irreducible k-points) on 4 vCPUs, summing to 18 s.", "Together these used 21 vCPU-minutes."]}}